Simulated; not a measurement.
{"material": "amorphous SiO₂/largely crystalline HfO₂ with an oxide layer of 75% Ba and 25% Tb", "family": "dipole layers between amorphous silica and largely crystalline hafnia", "design": {"dopant": "Tb", "codopant": "Ba", "share": 75}, "added_cations_1e14_per_cm2": {"Ba": 5.44, "Tb": 1.81}, "method": "Learned potentials made this structure. NEP89 quenched the two films, and PET-MAD relaxed them, and then, with every mass set to 25 u, melted the middle of the stack at 5000 K, held it at 3200 K for 4.5 ps, cooled it to 1400 K in 9 ps and then to 100 K, and relaxed it. r²SCAN in our DFT code at 500 eV (PAW, Γ point, dipole correction) then relaxed it for up to 12 steps, towards 0.12 eV/Å. Atoms tagged 0 stayed where the potentials put them, and those tagged 2 moved as one body. The undoped stacks' and crystalline oxides' values were calculated beforehand in our DFT code, with the same PAW files. A threshold shift is the vacuum step of a blank, which is the same stack with a layer of HfO₂, less this stack's. The learned potential is poor for open 4f shells, so it melted Y in place of Tb, and only the DFT relaxation tells the two apart. There Tb is trivalent, with its 4f electrons held in the core, so their levels are left out of the gap.", "check_against_measurements": "This method missed its check: for six elements, differences between mean shifts were 0.32 V off, where 0.25 was allowed and predicting no change gives 0.44. That supports a large change's direction, and not its size. The other quantities are unchecked. No measured shift was compared for Ba. No measured shift was compared for Tb.", "limits": "There is no silicon channel, gate metal or fixed charge, and the layer was put at the interface by hand. The potentials have no explicit long-range electrostatics. PET-MAD's energies favour large dipoles more than r²SCAN's do, so it probably exaggerates differences between layers. The slab's free faces can set its gap. The melt's height is fixed by an assumed volume for each oxide, which the added thickness mostly repeats.", "note": "This is one small glass. Its step scatters from glass to glass by 0.6 to 1.2 V, depending on the layer, so only the mean of many is a prediction. A state's shares are as our DFT code divides it among the atoms, and another division would give other shares.", "caution": "Some of these results are doubtful; see the notes after them.", "zero_of_the_shifts": "The blank only adds HfO₂ to HfO₂, which should shift nothing, yet its vacuum step lies 0.26 ± 0.05 V from that of the stack with no layer, for an unknown cause. So the zero of these shifts is unsure by about that much, and those from the blank were mostly more negative than the measured ones.", "threshold_shift_of_all_cells_V": {"mean": -1.059, "standard_error": 0.084, "cells": 127, "mean_from_the_stack_with_no_layer": -0.798}, "r2SCAN": {"vacuum_step_hafnia_less_silica_eV": -0.466, "slab_gap_eV": 3.492, "highest_filled_state_shares": {"O": 0.94, "Si": 0.0, "Hf": 0.01, "Ba": 0.02, "Tb": 0.02}, "lowest_empty_state_shares": {"O": 0.44, "Si": 0.0, "Hf": 0.56, "Ba": 0.0, "Tb": 0.0}, "threshold_shift_V": -0.301, "largest_force_left_eV_per_angstrom": 0.099, "dopants": {"Ba": {"effective_coordination_number": 5.35, "oxygen_bond_angstrom": 2.691, "share_of_its_oxygens_on_Si": 0.69, "share_of_its_oxygens_on_Hf": 0.46}, "Tb": {"effective_coordination_number": 5.57, "oxygen_bond_angstrom": 2.284, "share_of_its_oxygens_on_Si": 0.2, "share_of_its_oxygens_on_Hf": 0.8}}, "Si_O_Si_bridges": 42, "oxygens_on_one_Si": 12, "O_O_bonds": 0}, "structure_from_the_learned_potentials": {"cell_angstrom": [10.5, 10.5, 30.0], "elements": "O Si Si O O Si Si O O Si O O O O O O Si Si O O O O O Si O O O O O Si O O Si Si Si O O O O O Si O Si O O Si O Si O O O O O O Si Si Si O Si O Si O O O O O Si Si Si O O O O O Hf O O O O O Hf O Hf O Hf O O O O Hf O O O O O Hf O Hf Hf O Hf O O Hf Hf O O O O Hf O O Hf O O Hf Hf O Hf Hf O Hf Hf O O O Hf O O O O Hf O Hf O O Hf Hf O O O O O O Ba O O Ba O O O O Tb Tb O Ba Ba O Ba Ba O", "tags": "10001001011011011111001100001111101001110010110010011001110010110010011122221221212122121122222112222121121211221221121211111121211221122211111111111111111111111", "positions_angstrom": [[0.349, 9.606, 15.31], [0.858, 0.258, 6.803], [0.683, 7.931, 6.456], [0.767, 7.976, 8.086], [7.826, 1.806, 13.531], [5.648, 7.048, 6.71], [1.409, 3.101, 6.869], [4.432, 10.266, 10.835], [6.904, 7.275, 5.658], [1.662, 10.274, 14.616], [7.685, 10.261, 11.831], [8.52, 2.298, 8.331], [1.71, 1.348, 14.879], [5.12, 2.066, 12.061], [2.857, 6.079, 8.175], [1.572, 9.992, 12.941], [2.542, 5.608, 14.505], [4.822, 1.396, 10.657], [8.569, 7.741, 11.497], [2.237, 8.425, 9.803], [10.346, 3.455, 6.61], [1.143, 9.414, 5.922], [1.576, 5.052, 13.196], [7.563, 8.706, 12.355], [4.306, 6.373, 6.054], [8.108, 4.556, 7.109], [7.948, 8.412, 7.742], [8.141, 2.042, 5.858], [5.945, 8.365, 12.044], [7.423, 2.438, 9.543], [1.55, 1.176, 10.762], [9.988, 0.926, 12.39], [0.725, 0.146, 11.689], [8.178, 8.204, 6.122], [5.205, 8.83, 10.668], [1.36, 10.481, 8.326], [1.685, 6.778, 5.928], [1.493, 3.683, 10.944], [6.455, 9.211, 9.724], [5.358, 8.501, 15.74], [8.206, 0.493, 6.411], [6.148, 6.028, 7.858], [8.371, 1.197, 12.183], [6.993, 0.261, 7.506], [2.514, 6.009, 10.828], [3.976, 8.861, 16.502], [1.627, 2.932, 8.456], [8.802, 3.104, 6.935], [0.116, 9.6, 10.538], [5.395, 8.51, 7.44], [6.852, 3.969, 9.361], [8.25, 2.2, 10.899], [1.701, 6.934, 14.973], [9.749, 0.4, 6.926], [2.838, 5.842, 6.581], [2.054, 2.507, 9.979], [8.743, 6.143, 11.077], [7.87, 5.308, 12.096], [6.639, 9.308, 8.175], [1.596, 1.596, 6.235], [1.328, 5.158, 11.578], [2.412, 4.269, 6.296], [4.484, 7.48, 10.067], [6.098, 1.511, 9.622], [9.667, 7.594, 5.932], [8.064, 9.692, 5.417], [2.969, 6.994, 9.609], [0.899, 9.18, 9.177], [7.376, 5.182, 8.427], [8.364, 5.988, 9.465], [10.375, 5.832, 11.282], [3.656, 2.284, 9.909], [4.568, 6.57, 22.772], [4.238, 8.32, 24.583], [3.089, 10.07, 24.157], [7.046, 4.82, 24.536], [8.238, 3.16, 19.09], [9.491, 8.323, 24.58], [7.089, 10.074, 22.577], [0.721, 1.377, 20.931], [0.425, 1.32, 23.05], [2.51, 4.809, 15.973], [5.682, 4.82, 23.058], [6.378, 7.398, 18.254], [3.092, 3.07, 24.154], [1.794, 4.826, 24.533], [3.185, 1.019, 19.821], [7.095, 6.564, 22.575], [8.838, 8.427, 17.535], [7.99, 10.167, 20.568], [4.565, 3.07, 22.764], [4.564, 10.073, 22.772], [9.816, 6.574, 22.767], [1.793, 1.32, 24.523], [9.49, 4.826, 24.583], [1.404, 10.193, 20.014], [0.816, 8.21, 17.927], [8.345, 6.571, 24.16], [5.68, 1.322, 23.062], [9.488, 1.316, 24.578], [8.343, 3.071, 24.165], [5.25, 3.136, 18.296], [1.84, 3.074, 22.57], [4.913, 3.178, 20.195], [2.68, 6.92, 20.494], [7.095, 3.071, 22.579], [6.733, 10.488, 19.048], [9.816, 3.074, 22.775], [4.474, 6.373, 20.006], [10.22, 9.92, 17.248], [9.809, 10.07, 22.762], [7.049, 8.32, 24.529], [1.323, 3.152, 20.178], [1.84, 10.068, 22.57], [1.844, 6.57, 22.57], [8.426, 3.42, 20.968], [6.503, 6.838, 20.077], [4.234, 1.325, 24.583], [1.615, 6.49, 17.105], [3.092, 6.569, 24.158], [1.264, 0.365, 18.127], [4.675, 10.144, 19.828], [9.777, 7.65, 19.294], [0.606, 3.372, 18.338], [10.396, 4.357, 20.907], [3.068, 8.872, 20.158], [0.43, 4.824, 23.056], [1.554, 6.064, 19.139], [1.796, 8.322, 24.527], [5.718, 8.602, 20.912], [3.115, 3.936, 20.288], [8.343, 10.07, 24.159], [7.046, 1.325, 24.538], [9.428, 4.482, 17.987], [8.209, 8.126, 20.507], [4.236, 4.816, 24.578], [0.429, 8.324, 23.052], [5.678, 8.322, 23.058], [8.675, 5.889, 19.276], [0.675, 8.196, 20.836], [6.315, 4.579, 20.825], [5.553, 1.362, 20.931], [10.238, 5.851, 16.769], [4.358, 9.788, 17.819], [9.856, 2.443, 14.882], [9.774, 9.909, 19.509], [8.718, 0.648, 16.822], [5.432, 4.703, 12.057], [4.07, 5.642, 14.028], [5.895, 0.881, 16.254], [3.04, 9.688, 15.383], [8.262, 3.792, 16.536], [6.867, 9.365, 17.101], [7.13, 2.096, 17.451], [3.397, 7.467, 17.067], [5.564, 0.243, 13.931], [9.688, 7.089, 14.478], [7.786, 8.652, 13.92], [3.132, 1.856, 17.045], [5.327, 5.794, 16.532], [8.54, 1.497, 21.101]]}, "structure_after_r2SCAN": {"cell_angstrom": [10.5, 10.5, 30.0], "elements": "O Si Si O O Si Si O O Si O O O O O O Si Si O O O O O Si O O O O O Si O O Si Si Si O O O O O Si O Si O O Si O Si O O O O O O Si Si Si O Si O Si O O O O O Si Si Si O O O O O Hf O O O O O Hf O Hf O Hf O O O O Hf O O O O O Hf O Hf Hf O Hf O O Hf Hf O O O O Hf O O Hf O O Hf Hf O Hf Hf O Hf Hf O O O Hf O O O O Hf O Hf O O Hf Hf O O O O O O Ba O O Ba O O O O Tb Tb O Ba Ba O Ba Ba O", "tags": "10001001011011011111001100001111101001110010110010011001110010110010011122221221212122121122222112222121121211221221121211111121211221122211111111111111111111111", "positions_angstrom": [[0.176, 9.664, 14.994], [0.858, 0.258, 6.803], [0.683, 7.931, 6.456], [0.767, 7.976, 8.086], [7.702, 1.906, 13.48], [5.648, 7.048, 6.71], [1.409, 3.101, 6.869], [4.382, 10.273, 10.712], [6.904, 7.275, 5.658], [1.506, 10.33, 14.368], [7.525, 10.276, 11.84], [8.52, 2.298, 8.331], [1.552, 1.417, 14.532], [5.092, 2.068, 11.937], [2.857, 6.079, 8.175], [1.495, 9.949, 12.73], [2.463, 5.623, 14.338], [4.771, 1.402, 10.543], [8.457, 7.767, 11.542], [2.194, 8.414, 9.85], [10.346, 3.455, 6.61], [1.143, 9.414, 5.922], [1.444, 5.027, 13.107], [7.419, 8.731, 12.38], [4.306, 6.373, 6.054], [8.108, 4.556, 7.109], [7.948, 8.412, 7.742], [8.141, 2.042, 5.858], [5.83, 8.358, 12.007], [7.378, 2.424, 9.503], [1.391, 1.211, 10.702], [9.847, 0.88, 12.346], [0.573, 0.154, 11.59], [8.178, 8.204, 6.122], [5.159, 8.832, 10.605], [1.36, 10.481, 8.326], [1.685, 6.778, 5.928], [1.378, 3.714, 10.88], [6.454, 9.208, 9.72], [5.112, 8.529, 15.392], [8.206, 0.493, 6.411], [6.148, 6.028, 7.858], [8.233, 1.2, 12.187], [6.993, 0.261, 7.506], [2.524, 5.993, 10.803], [3.794, 8.905, 16.236], [1.627, 2.932, 8.456], [8.802, 3.104, 6.935], [-0.009, 9.601, 10.44], [5.395, 8.51, 7.44], [6.852, 3.969, 9.361], [8.16, 2.153, 10.863], [1.714, 7.019, 14.714], [9.749, 0.4, 6.926], [2.838, 5.842, 6.581], [1.975, 2.518, 9.974], [8.74, 6.196, 11.054], [7.988, 5.283, 12.098], [6.639, 9.308, 8.175], [1.596, 1.596, 6.235], [1.278, 5.196, 11.497], [2.412, 4.269, 6.296], [4.465, 7.498, 9.972], [6.024, 1.532, 9.494], [9.667, 7.594, 5.932], [8.064, 9.692, 5.417], [2.948, 6.994, 9.599], [0.899, 9.18, 9.177], [7.376, 5.182, 8.427], [8.324, 6.031, 9.456], [10.389, 5.979, 11.16], [3.563, 2.265, 9.879], [4.377, 6.815, 22.304], [4.047, 8.564, 24.115], [2.899, 10.315, 23.689], [6.856, 5.065, 24.069], [7.97, 3.364, 18.649], [9.3, 8.568, 24.112], [6.899, 10.318, 22.11], [0.571, 1.635, 20.456], [0.235, 1.565, 22.583], [2.361, 4.855, 15.799], [5.492, 5.064, 22.591], [6.247, 7.561, 17.856], [2.902, 3.314, 23.687], [1.604, 5.07, 24.065], [3.071, 1.207, 19.382], [6.905, 6.809, 22.108], [8.705, 8.578, 17.164], [7.843, 10.405, 20.124], [4.375, 3.315, 22.296], [4.373, 10.318, 22.305], [9.626, 6.818, 22.3], [1.602, 1.565, 24.055], [9.3, 5.07, 24.116], [1.274, 10.419, 19.613], [0.662, 8.334, 17.574], [8.155, 6.815, 23.692], [5.49, 1.567, 22.594], [9.298, 1.561, 24.111], [8.153, 3.316, 23.698], [5.096, 3.324, 17.839], [1.649, 3.319, 22.103], [4.741, 3.365, 19.729], [2.548, 7.155, 20.095], [6.905, 3.316, 22.111], [6.61, 10.673, 18.583], [9.625, 3.319, 22.307], [4.315, 6.571, 19.587], [10.049, 10.1, 16.908], [9.619, 10.315, 22.294], [6.858, 8.565, 24.061], [1.107, 3.412, 19.687], [1.649, 10.312, 22.102], [1.654, 6.814, 22.103], [8.228, 3.644, 20.516], [6.369, 7.025, 19.683], [4.044, 1.57, 24.115], [1.463, 6.598, 16.862], [2.902, 6.814, 23.69], [1.149, 0.508, 17.704], [4.551, 10.336, 19.423], [9.594, 7.836, 18.93], [0.31, 3.54, 17.872], [10.172, 4.588, 20.434], [2.922, 9.095, 19.785], [0.24, 5.069, 22.588], [1.364, 6.174, 18.856], [1.606, 8.567, 24.06], [5.558, 8.808, 20.476], [2.941, 4.084, 19.746], [8.153, 10.314, 23.691], [6.856, 1.569, 24.07], [9.153, 4.683, 17.575], [8.045, 8.355, 20.114], [4.046, 5.061, 24.11], [0.239, 8.569, 22.584], [5.488, 8.566, 22.591], [8.439, 6.094, 18.893], [0.515, 8.436, 20.414], [6.125, 4.804, 20.361], [5.427, 1.579, 20.475], [10.092, 5.994, 16.391], [4.235, 9.887, 17.47], [9.837, 2.768, 14.581], [9.63, 10.121, 19.09], [8.616, 0.851, 16.402], [5.56, 4.598, 12.111], [3.989, 5.548, 13.855], [5.643, 0.996, 15.862], [2.846, 9.76, 15.162], [8.01, 4.037, 16.099], [6.723, 9.439, 16.636], [6.968, 2.22, 16.972], [3.246, 7.542, 16.892], [5.2, 0.185, 13.682], [9.694, 7.274, 14.235], [7.596, 8.708, 13.951], [3.039, 1.961, 16.662], [5.161, 5.8, 16.365], [8.39, 1.728, 20.66]]}, "notes_on_the_results": {"known_limit": "Where our DFT code holds a lanthanide's 4f shell in the core, it uses pslibrary's PAW files with an added f projector. That projector was set by agreement with VASP, so a repeat in VASP isn't wholly independent. "}, "run_times": ["melt and quench of 2 cells with the learned potential PET-MAD, 64 runs (161 atoms): 2,252 to 5,806 s each on 4 vCPUs (AMD EPYC, Intel Xeon).", "r²SCAN relaxation in our DFT code, 127 runs (161 atoms): 147 to 1,047 s each on 16 vCPUs (AMD EPYC, Intel Xeon).", "HSE06 single point in our DFT code, 4 runs (161 atoms): 501 to 868 s each on 16 vCPUs (AMD EPYC, Intel Xeon)."]}